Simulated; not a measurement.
{"formula": "Li2MnIrO6", "space_group": "C2", "property": "Mössbauer parameters", "of": {"nucleus": "193Ir"}, "method": {"name": "r²SCAN", "program": "dft", "known_error": "These runs use the DFT code's usual PAW data, as the ground state did."}, "notes": ["The hyperfine field rests on the calculated magnetic order, leaves out its orbital and dipolar parts, which can be as large, and isn't given as a value. It has hardly been tested at this nucleus, and may be several times off.", "Spin–orbit coupling is left out, which can move the gradients at and beside Ir. In our tests it moved some heavy elements' by next to nothing, and Bi's in Bi₂Se₃ by over half.", "The gradients are those of the magnetic state, whose order, uneven filling of the orbitals or slight distortion can give a site a gradient or an asymmetry that the structure's symmetry forbids.", "The gradient at Ir depends on how its open d shell is filled, which spin–orbit coupling, left out here, can change. In our tests on four salts of Fe with nearly degenerate d orbitals, the splittings were mostly 1.6 to 3 times too large.", "The remaining notes are on the crystal's structure and ground state.", "The magnetic orders were compared without spin–orbit coupling, which is strong on Ir, and can change which is lowest.", "r²SCAN+U can choose the wrong magnetic order, or give one to a crystal that really has none."], "caution": "The crystal's structure or ground state is in some doubt; see the notes after the results.", "structure": {"cell": {"a": 4.91, "b": 8.896, "c": 4.927, "beta": 105.62}, "sites": [["Li", "2a", 0, 0, 0], ["Li", "2a", 0, 0.2981, 0], ["Mn", "2b", 0, 0.8169, 0.5], ["Ir", "2b", 0, 0.4917, 0.5], ["O", "4c", 0.2036, 0.6551, 0.7198], ["O", "4c", 0.2413, 0.9593, 0.7288], ["O", "4c", 0.2514, 0.8449, 0.2726]], "relaxed_in": "r²SCAN+U (U = 1.7 eV on Mn)", "starting_structure": "a calculated one from the Open Quantum Materials Database"}, "values": {"sites": {"Ir": {"isomer_shift_mm_per_s": 0.78, "quadrupole_splitting_mm_per_s": 1.12, "Vzz_1e21_V_per_m2": 7.1, "asymmetry": 0.39, "Vzz_axis": "at 60° to its shortest bond (to O)", "contact_hyperfine_field_T": null}}}, "ground_state": {"method": "r²SCAN+U", "program": "dft", "energy_above_hull_meV_per_atom": 75, "magnetic_order": "antiferromagnetic"}, "notes_on_the_results": {"notes": ["The parameters are for atoms at rest. Velocities are for the γ ray of 73 keV. They are calculated without the U, on the structure and in the magnetic order that r²SCAN+U gave. The splitting has the sign of eQVzz, for the ground level's tabulated quadrupole moment Q of +751 mb (Stone, IAEA, INDC(NDS)-0833, 2021).", "At Ir the calculation gives a contact hyperfine field of size 115.3 T.", "By Löwdin's projections in the DFT code, Ir's d orbitals hold 6.59 electrons, and dxy + dx²−y² − (dxz + dyz)/2 − dz² is +0.01, with z along the axis of Vzz. These counts move charge from anions to cations, so they compare only between sites with like neighbours, and to about 0.03 electron. A positive imbalance makes Vzz more positive, but uneven p orbitals, which aren't counted, often outweigh it.", "The isomer shift is against Ir metal, from the density at the nucleus by a straight line that is fitted to the measured shifts of 7 sites. So few sites make the known error itself unsure, and five of them are complex ions, which we calculated in salts of our own choice.", "The remaining notes are on the crystal's structure and ground state.", "The crystal has moments on Ir, which has no U, and in our tests on such compounds the gap in r²SCAN+U was typically a third of HSE06's."]}, "run_times": {"this_property": ["r²SCAN single point with electric field gradients (20 atoms, 245 k-points, spin-polarised): 2.5 min on 4 vCPUs (Intel Xeon).", "r²SCAN single point (20 atoms, 48 k-points, spin-polarised): 28 s on 4 vCPUs (Intel Xeon).", "r²SCAN single point (20 atoms, 245 k-points, spin-polarised): 16 s on 16 vCPUs (Intel Xeon).", "r²SCAN single point (20 atoms, 245 k-points, spin-polarised): 51 s on 16 vCPUs (AMD EPYC).", "Together these used 30 vCPU-minutes."]}}